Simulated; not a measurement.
{"formula": "Ca5Co3Si4O16", "space_group": "P-1", "property": "electric field gradients and quadrupole couplings", "method": {"name": "r²SCAN+U (U = 2.3 eV on Co)", "program": "dft", "known_error": "In our tests on 74 crystals, none a known magnet or with a U, 83 quadrupole couplings lay typically 10% from the measured ones, but small ones can be far off, and in four salts with nearly degenerate d orbitals Fe's Mössbauer splittings were mostly 1.6 to 3 times too large."}, "notes": ["The gradients are for atoms at rest. Vzz is the tensor's principal value of largest size. A coupling is the size of eQVzz/h, for the isotope's tabulated quadrupole moment Q (Stone, IAEA, INDC(NDS)-0833, 2021). A site's number counts its element's sites in the structure's order.", "The gradients are those of the magnetic state, whose order, uneven filling of the orbitals or slight distortion can give a site a gradient or an asymmetry that the structure's symmetry forbids. Where it makes a site's atoms differ, the largest is given. An NQR line leaves out the hyperfine field of that order, which would split it.", "The remaining notes are on the crystal's structure and ground state.", "In our tests on oxides, the gap in r²SCAN with a U missed measured ones by 0.5 eV on average, and was about as often too wide as too narrow.", "r²SCAN+U can choose the wrong magnetic order, or give one to a crystal that really has none."], "caution": "Some of these results are doubtful; see the notes after them.", "values": {"sites": {"Ca1": {"Vzz_1e21_V_per_m2": -4.76, "asymmetry": 0.57, "isotope": "43Ca", "quadrupole_coupling_size_MHz": 4.7, "highest_NQR_line_MHz": 0.973}, "Ca2": {"Vzz_1e21_V_per_m2": 2.64, "asymmetry": 0.37, "isotope": "43Ca", "quadrupole_coupling_size_MHz": 2.6, "highest_NQR_line_MHz": 0.55}, "Ca3": {"Vzz_1e21_V_per_m2": 3.4, "asymmetry": 0.22, "isotope": "43Ca", "quadrupole_coupling_size_MHz": 3.35, "highest_NQR_line_MHz": 0.715}, "Co1": {"Vzz_1e21_V_per_m2": -10.2, "asymmetry": 0.36, "Vzz_axis": "at 35° to its shortest bond (to O)", "isotope": "59Co", "quadrupole_coupling_size_MHz": 104, "highest_NQR_line_MHz": 21.9}, "Co2": {"Vzz_1e21_V_per_m2": -9.52, "asymmetry": 0.83, "Vzz_axis": "at 34° to its shortest bond (to O)", "isotope": "59Co", "quadrupole_coupling_size_MHz": 96.7, "highest_NQR_line_MHz": 19.2}, "Co3": {"Vzz_1e21_V_per_m2": -9.82, "asymmetry": 0.58, "Vzz_axis": "at 34° to its shortest bond (to O)", "isotope": "59Co", "quadrupole_coupling_size_MHz": 99.7, "highest_NQR_line_MHz": 20.6}, "Si1": {"Vzz_1e21_V_per_m2": -1.68, "asymmetry": 0.59}, "Si2": {"Vzz_1e21_V_per_m2": -1.59, "asymmetry": 0.56}, "O1": {"Vzz_1e21_V_per_m2": 3.91, "asymmetry": 0.96, "isotope": "17O", "quadrupole_coupling_size_MHz": 2.42, "highest_NQR_line_MHz": 0.645}, "O2": {"Vzz_1e21_V_per_m2": -3.88, "asymmetry": 0.79, "isotope": "17O", "quadrupole_coupling_size_MHz": 2.4, "highest_NQR_line_MHz": 0.658}, "O3": {"Vzz_1e21_V_per_m2": 4.34, "asymmetry": 0.39, "isotope": "17O", "quadrupole_coupling_size_MHz": 2.68, "highest_NQR_line_MHz": 0.783}, "O4": {"Vzz_1e21_V_per_m2": 2.99, "asymmetry": 0.79, "isotope": "17O", "quadrupole_coupling_size_MHz": 1.85, "highest_NQR_line_MHz": 0.508}, "O5": {"Vzz_1e21_V_per_m2": 4.45, "asymmetry": 0.24, "isotope": "17O", "quadrupole_coupling_size_MHz": 2.76, "highest_NQR_line_MHz": 0.818}, "O6": {"Vzz_1e21_V_per_m2": -4.17, "asymmetry": 0.84, "isotope": "17O", "quadrupole_coupling_size_MHz": 2.58, "highest_NQR_line_MHz": 0.701}, "O7": {"Vzz_1e21_V_per_m2": -4.51, "asymmetry": 0.82, "isotope": "17O", "quadrupole_coupling_size_MHz": 2.79, "highest_NQR_line_MHz": 0.761}, "O8": {"Vzz_1e21_V_per_m2": 4.38, "asymmetry": 0.12, "isotope": "17O", "quadrupole_coupling_size_MHz": 2.71, "highest_NQR_line_MHz": 0.811}}}, "structure": {"cell": {"a": 4.889, "b": 6.479, "c": 11.151, "alpha": 88.94, "beta": 89.1, "gamma": 89.34}, "sites": [["Ca", "1a", 0, 0, 0], ["Ca", "2i", 0.0204, 0.743, 0.7189], ["Ca", "2i", 0.4822, 0.7529, 0.2269], ["Co", "1c", 0, 0.5, 0], ["Co", "1f", 0.5, 0, 0.5], ["Co", "1h", 0.5, 0.5, 0.5], ["Si", "2i", 0.087, 0.2484, 0.5808], ["Si", "2i", 0.4199, 0.2684, 0.09], ["O", "2i", 0.2185, 0.4482, 0.6464], ["O", "2i", 0.2173, 0.0451, 0.6493], ["O", "2i", 0.246, 0.7499, 0.4241], ["O", "2i", 0.2473, 0.2499, 0.449], ["O", "2i", 0.2484, 0.73, 0.9116], ["O", "2i", 0.2701, 0.4659, 0.1544], ["O", "2i", 0.2863, 0.2682, 0.9548], ["O", "2i", 0.2977, 0.0618, 0.1583]], "relaxed_in": "r²SCAN+U (U = 2.3 eV on Co)", "starting_structure": "a calculated one from the Materials Project"}, "ground_state": {"method": "r²SCAN+U", "program": "dft", "energy_above_hull_meV_per_atom": 0, "magnetic_order": "ferromagnetic", "kind_of_order_is_decided_in_this_method": false}, "notes_on_the_results": {"notes": ["By Löwdin's projections, Co1's d orbitals hold 7.23 electrons, and dxy + dx²−y² − (dxz + dyz)/2 − dz² is −0.30, with z along the axis of Vzz; Co2's d orbitals hold 7.23 electrons, and dxy + dx²−y² − (dxz + dyz)/2 − dz² is −0.22, with z along the axis of Vzz; Co3's d orbitals hold 7.23 electrons, and dxy + dx²−y² − (dxz + dyz)/2 − dz² is −0.26, with z along the axis of Vzz. These counts move charge from anions to cations, so they compare only between sites with like neighbours, and to about 0.03 electron. A positive imbalance makes Vzz more positive, but uneven p orbitals, which aren't counted, often outweigh it.", "Where the asymmetry is near 1, Vzz's sign and axis say little.", "The remaining notes are on the crystal's structure and ground state.", "The magnetic order is undecided, since the lowest states are too close to rank with confidence.", "The gap depends on the order: in r²SCAN+U and on the same k-points, another state, with opposed spins and no net moment, has a gap that is 0.10 eV wider.", "The electrons with a U may settle in several states, and this is the lowest that a search found in this cell."]}, "run_times": {"this_property": ["r²SCAN+U single point with electric field gradients (28 atoms, 120 k-points, spin-polarised): 67 s on 16 vCPUs (AMD EPYC).", "r²SCAN+U single point (28 atoms, 120 k-points, spin-polarised): 2.0 min on 16 vCPUs (AMD EPYC).", "Together these used 50 vCPU-minutes."]}}